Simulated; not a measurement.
{"formula": "C3H14FGe2InN2O7", "space_group": "P-1", "property": "spin–orbit splittings at the band edges", "method": {"name": "r²SCAN with spin–orbit coupling", "program": "dft", "known_error": "In our tests on 11 semiconductors with no atom heavier than tellurium, r²SCAN's split-off energies were typically 5% under the measured ones (in Carrier and Wei, arXiv:cond-mat/0403409), while its gaps are usually too narrow, and its spin splittings have had only one test against measurement (Sakano et al., arXiv:1205.3005)."}, "notes": ["The bands, and so the gap, were made self-consistent with spin–orbit coupling, with no atom moved.", "The crystal has an inversion, which with time reversal keeps every level twofold, so no band's spins are split.", "Coordinates of k are in the reciprocal axes of the conventional cell.", "The remaining notes are on the crystal's structure and ground state.", "The gap in r²SCAN+rVV10 is typically 20 to 30% too narrow, by our tests."], "caution": "The crystal's structure or ground state is in some doubt; see the notes after the results.", "structure": {"cell": {"a": 7.021, "b": 7.664, "c": 10.453, "alpha": 100.74, "beta": 93.16, "gamma": 91.42}, "sites": [["N", "2i", 0.1051, 0.0231, 0.2635], ["N", "2i", 0.1387, 0.6486, 0.1697], ["H", "2i", 0.0072, 0.4416, 0.6109], ["H", "2i", -0.0152, 0.0935, 0.2553], ["H", "2i", 0.0014, 0.5988, 0.1602], ["H", "2i", 0.0754, 0.1453, 0.6577], ["H", "2i", 0.1193, 0.9497, 0.4494], ["H", "2i", 0.1863, 0.6517, 0.4983], ["H", "2i", 0.2235, 0.4717, 0.37], ["H", "2i", 0.2107, 0.1126, 0.3053], ["H", "2i", 0.2255, 0.5456, 0.1397], ["H", "2i", 0.341, 0.7596, 0.3165], ["H", "2i", 0.3885, 0.3357, 0.5396], ["H", "2i", 0.3658, 1.0562, 0.6053], ["H", "2i", 0.4787, 0.1775, 0.446], ["H", "2i", 0.433, 0.9931, 0.7335], ["In", "2i", 0.1619, 0.8733, 0.0602], ["Ge", "2i", 0.3514, 0.5735, 0.828], ["Ge", "2i", 0.3564, 0.2201, 0.9486], ["C", "2i", 0.0762, 0.8918, 0.3485], ["C", "2i", 0.1456, 0.5933, 0.3967], ["C", "2i", 0.1881, 0.7244, 0.309], ["O", "2i", 0.1496, 0.1098, 0.9782], ["O", "2i", 0.1749, 0.7155, 0.8718], ["O", "2i", 0.2822, 0.3536, 0.8338], ["O", "2i", 0.3673, 0.2127, 0.4977], ["O", "2i", 0.3653, 0.9521, 0.6477], ["O", "2i", 0.4204, 0.3769, 0.0945], ["O", "2i", 0.4607, 0.9081, 0.1125], ["F", "2i", 0.3967, 0.5548, 0.6635]], "relaxed_in": "r²SCAN+rVV10", "starting_structure": "a measured one from the Crystallography Open Database"}, "values": {"r²SCAN_gap_without_the_coupling_eV": 4.11, "r²SCAN_gap_with_the_coupling_eV": 4.11, "valence_top_at": "near k = (0.38, −0.25, 0.17)", "conduction_bottom_at": "Γ", "valence_spin_splitting_meV": 0, "valence_spin_splitting_coefficient_α_eV_Å": 0, "conduction_spin_splitting_meV": 0, "conduction_spin_splitting_coefficient_α_eV_Å": 0}, "ground_state": {"method": "r²SCAN+rVV10", "program": "dft", "energy_above_hull_meV_per_atom": 70, "magnetic_order": "none"}, "notes_on_the_results": {"notes": ["Without the coupling, neither edge is a threefold level that lies clear of the other bands, so no split-off energy is given.", "The remaining notes are on the crystal's structure and ground state.", "The crystal's relaxation moved far from the starting structure.", "Its volume ends 6% smaller and its cell's c ends 7% shorter than in the measured structure from which it began. The calculation leaves out thermal and zero-point expansion."]}, "run_times": {"this_property": ["r²SCAN single point, 2 runs (60 atoms): 10 s (18 k-points) and 21 s (72 k-points) on 16 vCPUs (AMD EPYC).", "r²SCAN single point with band energies, 2 runs (60 atoms, 18 k-points): 15 s (bands at 22 k-points) and 27 s (bands at 81 k-points) on 16 vCPUs (AMD EPYC).", "r²SCAN+SOC single point with band energies (60 atoms, 18 k-points, with a search for the band edges over many further k-points): 32 s on 16 vCPUs (AMD EPYC).", "Together these used 28 vCPU-minutes."]}}